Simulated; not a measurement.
{"formula": "SrGa2As2O7", "space_group": "R32", "property": "point defect", "of": {"defect": "O vacancy", "site_is_one_of": [["O", "3b", 0, 0, 0.5], ["O", "18f", 0.0209, 0.4006, 0.9353]]}, "method": {"name": "HSE06 supercell at one k-point, with the atoms held where r²SCAN left them after a search in PBEsol, and corrected for its size", "program": "VASP 6.6.1, with our DFT code for the band gap and the permittivities, and pydefect 0.10.1 for the correction", "known_error": "Seven anion vacancies' levels were 0.5 eV from measured ones on average."}, "notes": ["Charges from +2 to 0 were calculated, in a supercell of 48 atoms whose images lie 10.1 Å apart. There, at one mean-value k-point, away from Γ, VASP relaxed eight defect structures with PBEsol, and then, with r²SCAN, the best at each charge that the defect held. A relaxation stops, often at its first step in the second functional, once it is predicted to gain under 4 meV more in the first or 8 meV in the second, and that gain is counted. One that runs out of steps may have up to 50 meV left. The size correction (after Kumagai and Oba) uses a static permittivity of 5.5 to 11.3 by axis.", "The remaining notes are on the crystal's structure and ground state.", "The gap in r²SCAN is typically 20 to 30% too narrow, by our tests."], "caution": "Some of these results are doubtful; see the notes after them.", "values": {"host_band_gap_eV": 5.38, "stable_charges": [2, 0], "further_charges_may_be_stable": true, "transition_levels": [{"charges": "+2/0", "above_valence_band_eV": 1.14, "below_conduction_band_eV": 4.24}]}, "structure": {"cell": {"a": 5.26, "c": 24.33}, "sites": [["Sr", "3a", 0, 0, 0], ["Ga", "6c", 0, 0, 0.4275], ["As", "6c", 0, 0, 0.231], ["O", "3b", 0, 0, 0.5], ["O", "18f", 0.0209, 0.4006, 0.9353]], "relaxed_in": "r²SCAN", "starting_structure": "a calculated one from the Open Quantum Materials Database"}, "ground_state": {"method": "r²SCAN", "program": "our DFT code", "energy_above_hull_meV_per_atom": 10, "magnetic_order": "none"}, "notes_on_the_results": {"notes": ["The perfect crystal gains by a distortion that a defect or a carrier set off in another calculation, so it is probably unstable at 0 K, and these numbers are for the undistorted form.", "VASP then ran HSE06 on three of the defect's structures and on the perfect cell, with the atoms held. Those are the states that were stable in r²SCAN or might become so, and the hybrid hasn't tested any other charge. The valence-band top is the perfect cell's highest level, moved by r²SCAN's step from its k-point to the true top, and the gap of 5.4 eV is HSE06's by our DFT code.", "As the Fermi level rises through the gap, the defect's charge goes from +2 to 0. (+2/0) lies 1.14 eV above the valence-band top and 4.24 eV below the conduction-band bottom. It takes more than one electron at once (negative U), and there the charge +1 lies 0.31 eV higher. No negative state was found to be stable in the gap.", "Counting from the valence-band top, the study from r²SCAN's energies, in the same gap, has (+2/0) at 0.99 eV.", "At a charge of +2, its 2 nearest Ga (at first 1.76 Å away) move about 0.4 Å outwards. At a charge of 0, its 2 nearest Ga (at first 1.76 Å away) move about 0.5 Å inwards.", "It didn't settle on every site, so a lower one may have been missed. No run was made at a negative charge, since the search stops where PBEsol shows no level of the defect's own for more electrons, so such a state isn't ruled out.", "In the study in r²SCAN, the last hole at a charge of +2 is bound hardly more deeply, if at all, than one that traps itself in the perfect crystal, which gains 1.12 eV with its self-interaction avoided. So it may belong or pass to the host, and that charge may not be stable. HSE06 often makes so wide a gap too narrow, by a few tenths of an eV or, in the widest, by over 2 eV, so levels may lie further from one edge or both than is given, and one just inside the true gap may be missed."]}, "run_times": {"this_property": ["Our DFT code, r²SCAN single point (12 atoms, 49 k-points): 8 s on 4 vCPUs (AMD EPYC).", "Our DFT code, HSE06 single point with band energies (12 atoms, 36 k-points, bands at 2 k-points): 37 s on 16 vCPUs (AMD EPYC).", "Our DFT code, r²SCAN single point with band energies (12 atoms, 108 k-points, bands at 4 k-points): 11 s on 4 vCPUs (AMD EPYC).", "Our DFT code, r²SCAN DFPT Γ-point phonons, permittivity and Born charges with their ground state (12 atoms, 49 k-points, further k-points of its own for the field's response): 16 s on 16 vCPUs (AMD EPYC).", "pydefect, finite-size charge corrections, 9 runs: 2 to 3 s each on 4 vCPUs (AMD EPYC), summing to 22 s.", "Its runs, timed or not, include those on the perfect crystal, and the semilocal search for the defect's structures."]}}